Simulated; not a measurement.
{"formula": "Na2PtSe2", "space_group": "Cmc2_1", "property": "electric field gradients and quadrupole couplings", "method": {"name": "r²SCAN", "program": "dft", "known_error": "In our tests on 74 crystals, 83 quadrupole couplings of various elements lay typically 10% from the measured ones, and within 25% four times in five, though small ones can be far off."}, "notes": ["The gradients are for atoms at rest. Vzz is the tensor's principal value of largest size. A coupling is the size of eQVzz/h, for the isotope's tabulated quadrupole moment Q (Stone, IAEA, INDC(NDS)-0833, 2021). A site's number counts its element's sites in the structure's order.", "Spin–orbit coupling is left out, which can move the gradients at and beside Pt. In our tests it moved some heavy elements' by next to nothing, and Bi's in Bi₂Se₃ by over half.", "The remaining notes are on the crystal's structure and ground state.", "The gap in r²SCAN is typically 20 to 30% too narrow, by our tests."], "caution": "Some of these results are doubtful; see the notes after them.", "values": {"sites": {"Na1": {"Vzz_1e21_V_per_m2": -0.57, "asymmetry": 0.69, "Vzz_axis": "at 46° to its shortest bond (to Se)", "isotope": "23Na", "quadrupole_coupling_size_MHz": 1.44, "highest_NQR_line_MHz": 0.776}, "Na2": {"Vzz_1e21_V_per_m2": -0.41, "asymmetry": 0.57, "Vzz_axis": "towards a neighbouring Se", "isotope": "23Na", "quadrupole_coupling_size_MHz": 1.04, "highest_NQR_line_MHz": 0.546}, "Pt": {"Vzz_1e21_V_per_m2": null}, "Se1": {"Vzz_1e21_V_per_m2": -22.0, "asymmetry": 0.39}, "Se2": {"Vzz_1e21_V_per_m2": -20.9, "asymmetry": 0.4}}}, "structure": {"cell": {"a": 3.709, "b": 10.748, "c": 11.309}, "sites": [["Na", "4a", 0, 0.0618, 0], ["Na", "4a", 0, 0.3253, 0.2287], ["Pt", "4a", 0, 0.3632, 0.882], ["Se", "4a", 0, 0.0511, 0.2611], ["Se", "4a", 0, 0.2225, 0.503]], "relaxed_in": "r²SCAN", "starting_structure": "a calculated one from the Materials Project"}, "ground_state": {"method": "r²SCAN", "program": "dft", "energy_above_hull_meV_per_atom": 0, "magnetic_order": "none"}, "notes_on_the_results": {"notes": ["In 10²¹ V/m², Vzz comes out as +8.24 (asymmetry 0.94) at Pt. That isn't given as a value, since it's what is left of large parts that cancel, on which our codes have disagreed.", "Where the asymmetry is near 1, Vzz's sign and axis say little.", "The remaining notes are on the crystal's structure and ground state.", "An estimate puts this formula's other structure higher. It rests on a stored DFT result in the DFT code's r²SCAN+rVV10, shifted by a fit to the scale of the DFT code's r²SCAN. Only the shift depends on a structure that a learned potential relaxed."]}, "run_times": {"this_property": ["r²SCAN single point with electric field gradients (10 atoms, 180 k-points): 15 s on 4 vCPUs (AMD EPYC)."]}}